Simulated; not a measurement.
{"formula": "CuGa2Te3I", "space_group": "Cm", "property": "orbital make-up of the electronic states", "method": {"name": "r²SCAN+rVV10, with Löwdin's projections of the states", "program": "our DFT code", "known_error": "In our tests on 61 crystals, our DFT code and VASP agreed within 0.05 eV on a centre and 1 point on a share nine times in ten, but another choice of orbitals often changes a share by 10 to 60% of itself, and typically moves a centre by 0.1 eV, or by 0.3 for an early metal's d and 0.7 for a metal's p."}, "notes": ["Our DFT code projects the states on free atoms' orbitals, made orthogonal by Löwdin's method, and our own script averages over energy, so counts and shares are approximate.", "A shell's centre is the mean energy of the middle 80% of its filled states, over all its element's atoms, and its marks are the means around their 10% and 90% points. Its count includes its share of the bonds, so a formally empty shell has one too.", "Energies are from the valence-band top, and states are counted down to −12 eV, or −17 for Ga 4s, Ga 4p, Te 5s, Te 5p and I 5p. A shell may have gaps between its marks, so its centre is a mean and needn't be a level. Weight in a distant band can pull a mark far out, and the centre too.", "The shares of the highest filled and the lowest empty state are means over any states that are degenerate with them. Those within 0.3 eV can differ, since a flatter band nearby can outweigh that state.", "The rest of the states lies in shells that aren't named, such as most elements' outer s, or in no orbital, as between the atoms. Most metals' empty p shells aren't projected on, so their neighbours' counts and shares take in part of that weight.", "These states are calculated without spin–orbit coupling, which would split I 5p and Te 5p.", "The remaining notes are on the crystal's structure and ground state.", "r²SCAN binds monovalent Cu in halides too weakly against divalent Cu and the metal, by 0.3 to 0.5 eV for each Cu atom in our tests against measurement. So it makes the real CuCl, CuBr and CuI unstable, and halides with less Cu too stable.", "r²SCAN+rVV10 puts Cu's and Ag's filled d levels too high, so such a compound's gap is typically 0.6 to 1.1 eV too narrow, and can close.", "With spin–orbit coupling a gap in r²SCAN+rVV10 is usually too narrow, so it needn't be nearer the real one than the gap without."], "structure": {"cell": {"a": 13.91, "b": 4.183, "c": 7.371, "beta": 99.05}, "sites": [["Cu", "2a", 0, 0, 0], ["Ga", "2a", 0.2535, 0, 0.7362], ["Ga", "2a", 0.4999, 0, 0.4947], ["Te", "2a", 0.4435, 0, 0.8193], ["Te", "2a", 0.6932, 0, 0.5269], ["Te", "2a", 0.9327, 0, 0.3008], ["I", "2a", 0.1911, 0, 0.0491]], "relaxed_in": "r²SCAN+rVV10", "starting_structure": "a calculated one, made by putting other elements into a structure from the Materials Project or the Crystallography Open Database and relaxing it with the learned potential PET-OMat"}, "values": {"filled_shells": {"Cu 3d": {"electrons_per_atom": 9.8, "centre_eV": -2.17, "lower_mark_eV": -3.5, "upper_mark_eV": -1.1}, "Ga 4s": {"electrons_per_atom": 1.2, "centre_eV": -7.57, "lower_mark_eV": -12.6, "upper_mark_eV": -4.4}, "Ga 4p": {"electrons_per_atom": 1.9, "centre_eV": null, "lower_mark_eV": null, "upper_mark_eV": -1.9}, "Te 5s": {"electrons_per_atom": 1.7, "centre_eV": -11.61, "lower_mark_eV": -12.6, "upper_mark_eV": -7.1}, "Te 5p": {"electrons_per_atom": 4.3, "centre_eV": -3.15, "lower_mark_eV": -6.1, "upper_mark_eV": -1.0}, "I 5p": {"electrons_per_atom": 5.2, "centre_eV": -3.26, "lower_mark_eV": -5.3, "upper_mark_eV": -1.4}}, "shares_within_0.3_eV_of_the_valence_band_top_percent": {"Te 5p": 58, "Cu 3d": 32, "I 5p": 5, "Ga 4p": 2, "the rest": 3}, "shares_within_0.3_eV_of_the_conduction_band_bottom_percent": {"Ga 4s": 35, "Te 5p": 34, "Ga 4p": 9, "I 5p": 8, "Te 5s": 5, "Cu 3d": 2, "the rest": 8}, "shares_of_the_highest_filled_state_percent": {"Te 5p": 64, "Cu 3d": 30, "I 5p": 3, "Ga 4p": 1, "the rest": 2}, "shares_of_the_lowest_empty_state_percent": {"Ga 4s": 37, "Te 5p": 34, "Ga 4p": 8, "I 5p": 6, "Te 5s": 5, "Cu 3d": 2, "the rest": 7}}, "ground_state": {"method": "r²SCAN+rVV10", "program": "our DFT code", "energy_above_hull_meV_per_atom": 23, "magnetic_order": "none"}, "notes_on_the_results": {"notes": ["Part of Ga 4p lies far down, among the s bands, which pull its lower mark down to −12.2 eV, and can pull its centre too, which comes out at −5.32 eV, so neither is given as a value."]}, "run_times": {"this_property": ["Our DFT code, r²SCAN+rVV10 single point with density of states (7 atoms, 196 k-points, 1,568-point k-mesh for the density of states): 83 s on 16 vCPUs (Intel Xeon)."]}}